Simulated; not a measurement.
{"formula": "Cs2FeCr(CN)6", "space_group": "Fm-3m", "property": "relaxed structure and formation energy", "method": {"name": "r²SCAN", "program": "dft", "known_error": "On compounds other than oxides and halides in our tests, it missed measured formation enthalpies by 0.06 eV per atom and volumes by 1.6% on average. Its competing phases and elements may have used any of our builds. Put on one zero, their energies agreed within 0.13 meV per atom in nine of ten, but about one magnetic run in fifty ended in another state."}, "notes": ["A learned potential took the relaxation's first steps, and DFT finished it. No distortion of lower symmetry was looked for, except any that an order of spins or orbitals brings, so the crystal may be unstable against one.", "The hull is built from a list of measured and predicted phases of these elements, in the same method. Most of those were relaxed by a learned potential and then loosely by DFT, which in a few left the potential's cell as it was.", "In our tests the cohesive energies of 22 transition metals missed by 0.4 eV per atom on average, and a compound carries its elements' errors in proportion.", "Our list of phases has no other structure of this formula, so none was compared.", "r²SCAN can choose the wrong magnetic order, or give one to a crystal that really has none."], "caution": "Some of these results are doubtful; see the notes after them.", "structure": {"cell": {"a": 10.133}, "sites": [["Cs", "8c", 0.25, 0.25, 0.25], ["Fe", "4a", 0, 0, 0], ["Cr", "4b", 0.5, 0.5, 0.5], ["C", "24e", 0.1861, 0, 0], ["N", "24e", 0.3017, 0, 0]], "relaxed_in": "r²SCAN", "before_relaxation": {"source": "a calculated one from the Open Quantum Materials Database", "space_group": "Fm-3m", "cell": {"a": 10.079}, "sites": [["Cs", "8c", 0.25, 0.25, 0.25], ["Fe", "4a", 0, 0, 0], ["Cr", "4b", 0.5, 0.5, 0.5], ["C", "24e", 0.1859, 0, 0], ["N", "24e", 0.3033, 0, 0]]}}, "values": {"formation_energy_eV_per_atom": -0.266, "energy_above_hull_meV_per_atom": 43, "cohesive_energy_eV_per_atom": 5.51, "band_gap_eV": 0.38, "gap_is_direct": false, "least_direct_gap_eV": 0.54, "density_g_per_cm3": 3.38, "volume_Å3_per_atom": 16.26, "magnetic_order": "ferromagnetic", "kind_of_order_is_decided_in_this_method": false, "net_moment_μB_per_formula_unit": 2.0, "dimensions_of_bonding": 3, "is_polar": false, "nearest_neighbours_Å": {"C–N": 1.17, "Fe–C": 1.89, "Cr–N": 2.01, "Cs–N": 3.62}, "neighbours": {"Cs": "12 N at 3.62 Å and 12 C at 3.64 Å", "Fe": "6 C at 1.89 Å [FeC₆ octahedron]", "Cr": "6 N at 2.01 Å [CrN₆ octahedron]", "C": "1 N at 1.17 Å, 1 Fe at 1.89 Å (N–C–Fe 180°) and 4 Cs at 3.64 Å", "N": "1 C at 1.17 Å, 1 Cr at 2.01 Å (C–N–Cr 180°) and 4 Cs at 3.62 Å"}, "lowest_mixture_of_other_formulas": [{"formula": "CsC2N3", "space_group": "P1", "share_of_atoms": 0.375, "formation_energy_eV_per_atom": -0.25, "structure_is_from": "our own calculations"}, {"formula": "C", "share_of_atoms": 0.219}, {"formula": "Cs2CN2", "space_group": "C2/m", "share_of_atoms": 0.156, "formation_energy_eV_per_atom": -0.566, "structure_is_from": "the Materials Project"}, {"formula": "CrN", "space_group": "Fm-3m", "share_of_atoms": 0.125, "formation_energy_eV_per_atom": -0.862, "structure_is_from": "the Materials Project"}, {"formula": "FeN", "space_group": "F-43m", "share_of_atoms": 0.125, "formation_energy_eV_per_atom": -0.15, "structure_is_from": "the Materials Project"}], "energy_above_that_mixture_meV_per_atom": 43}, "notes_on_the_results": {"notes": ["Opposed spins lay about as low or lower in the rougher runs, and that order may not have been relaxed in the structure by which parallel spins then gained, so the kind of order isn't decided.", "The formation energy is relative to bcc Cs, ferromagnetic bcc Fe, antiferromagnetic bcc Cr, graphite and N₂ molecules.", "A distortion to a lower symmetry strains the crystal by up to 1.0% and shifts atoms by up to 0.04 Å, which is averaged out in the structure that is given.", "The band gap is indirect, from X to L. Both edges of the gap belong to the minority spin. The least direct gap within one spin lies at Γ.", "Without a U, the gap in r²SCAN of a compound with moments on an open d shell can be several times too narrow."]}, "run_times": {"relaxation_and_ground_state": ["The learned potential PET-OMat, first guess at the structure, which DFT may not use (16 atoms): 8 s on 4 vCPUs (Intel Xeon).", "r²SCAN single point, 5 runs (16 atoms, spin-polarised): from 13 s (4×4×4 k-mesh, light settings) to 27 s (4×4×4 k-mesh) on 4 vCPUs (Intel Xeon), summing to 1.8 min.", "r²SCAN single point (16 atoms, 7×7×7 k-mesh, spin-polarised): 6 s on 16 vCPUs (AMD EPYC).", "r²SCAN relaxation (16 atoms, 6×6×6 k-mesh, spin-polarised, 5 steps): 28 s on 16 vCPUs (Intel Xeon).", "r²SCAN single point, 6 runs (16 atoms): from 15 s (6×6×6 k-mesh, light settings) to 28 s (144 k-points, spin-polarised) on 4 vCPUs (Intel Xeon), summing to 2.1 min.", "r²SCAN single point, 10 runs (spin-polarised): from 5 s (16 atoms, 175 k-points) to 26 s (32 atoms, 108 k-points, light settings) on 16 vCPUs, summing to 2.8 min.", "r²SCAN relaxation, 5 runs (spin-polarised): from 9 s (16 atoms, 75 k-points, 4 steps) to 25 s (32 atoms, 32 k-points, 6 steps) on 16 vCPUs (Intel Xeon), summing to 82 s.", "r²SCAN single point with band energies, 3 runs (16 atoms, 175 k-points, spin-polarised): from 9 s (bands at 12 k-points) to 19 s (bands at 62 k-points) on 16 vCPUs (Intel Xeon), summing to 39 s.", "Together these used 1.7 vCPU-hours."]}}